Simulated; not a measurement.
{"formula": "Hf5CoSn3", "space_group": "P6_3/mcm", "property": "Mössbauer parameters", "of": {"nucleus": "119Sn"}, "method": {"name": "r²SCAN", "program": "dft", "known_error": "In our tests its isomer shifts missed 27 measured ones by 0.12 mm/s on average, and its splittings were typically a quarter off, and too large for tin(II)."}, "notes": ["The parameters are for atoms at rest. Velocities are for the γ ray of 23.87 keV. The splitting has the sign of eQVzz, for the excited level's tabulated quadrupole moment Q of −132 mb (Stone, IAEA, INDC(NDS)-0833, 2021).", "The hyperfine field rests on the calculated magnetic order, leaves out its orbital and dipolar parts, and isn't given as a value. At Sb in Pd₂MnSb it was 15% too large (Phys. Rev. C 13, OSTI 7362589).", "The isomer shift is against CaSnO₃ or SnO₂, from the density at the nucleus by a straight line that is fitted to the measured shifts of 27 sites. How well it ranks similar crystals hasn't been tested.", "Spin–orbit coupling is left out, which can move the gradients at and beside Hf and Sn. In our tests it moved some heavy elements' by next to nothing, and Bi's in Bi₂Se₃ by over half.", "The gradients are those of the magnetic state, whose order, uneven filling of the orbitals or slight distortion can give a site a gradient or an asymmetry that the structure's symmetry forbids.", "Where the asymmetry is near 1, the signs and Vzz's axis say little.", "The remaining notes are on the crystal's structure and ground state.", "r²SCAN puts the magnetic metals Cr, Fe and Co too low in energy beside many of their compounds, so one that has been made can seem unstable, most of all where that element is among its competing phases.", "r²SCAN can give a metal moments that are too large, or that the real one lacks, and can choose the wrong order."], "structure": {"cell": {"a": 8.564, "c": 5.766}, "sites": [["Hf", "4d", "1/3", "2/3", 0], ["Hf", "6g", 0.2498, 0, 0.25], ["Co", "2b", 0, 0, 0], ["Sn", "6g", 0.6045, 0, 0.25]], "relaxed_in": "r²SCAN", "starting_structure": "a calculated one from the Materials Project"}, "values": {"sites": {"Sn": {"isomer_shift_mm_per_s": 1.64, "quadrupole_splitting_mm_per_s": 1.01, "Vzz_1e21_V_per_m2": -10.9, "asymmetry": 0.85, "Vzz_axis": "at right angles to c", "contact_hyperfine_field_T": null}}}, "ground_state": {"method": "r²SCAN", "program": "dft", "energy_above_hull_meV_per_atom": 18, "magnetic_order": "ferromagnetic"}, "notes_on_the_results": {"notes": ["At Sn the calculation gives a contact hyperfine field of +1.5 T, counted as positive along the crystal's net spin moment.", "By Löwdin's projections, Sn's valence shell holds 1.28 s and 3.10 p electrons, of which the p orbital along the axis of Vzz holds 1.11 electrons, and the two across it 1.00 each on average. These counts move charge from anions to cations, so they compare only between sites with like neighbours, and to about 0.03 electron. In our tests an imbalance of under 0.2 electron followed the gradient poorly. In a few test crystals an s electron was worth about +3.6 mm/s of shift, and a p electron −0.4."]}, "run_times": {"this_property": ["r²SCAN single point with electric field gradients, 2 runs (18 atoms, spin-polarised): 3.1 min (324 k-points) and 6.2 min (704 k-points) on 16 vCPUs (Intel Xeon).", "r²SCAN single point (18 atoms, 324 k-points, spin-polarised): 70 s on 16 vCPUs (AMD EPYC).", "Together these used 2.8 vCPU-hours."]}}